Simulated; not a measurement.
{"formula": "RbP4N7", "space_group": "Pnma", "property": "relaxed structure and formation energy", "method": {"name": "r²SCAN", "program": "dft", "known_error": "On compounds other than oxides and halides in our tests, it missed measured formation enthalpies by 0.06 eV per atom and volumes by 1.6% on average. Its competing phases and elements may have used any of our builds. Put on one zero, their energies agreed within 0.13 meV per atom in nine of ten, but about one magnetic run in fifty ended in another state."}, "notes": ["A learned potential took the relaxation's first steps, and DFT finished it. No distortion of lower symmetry was looked for, except any that an order of spins or orbitals brings, so the crystal may be unstable against one.", "The hull is built from a list of measured and predicted phases of these elements, in the same method. Most of those were relaxed by a learned potential and then loosely by DFT, which in a few left the potential's cell as it was.", "A label such as P1 counts that element's sites, in the structure's order.", "The formation energy is relative to bcc Rb, black P (measured enthalpies usually start from red P or else from white P, which lies higher) and N₂ molecules.", "The gap in r²SCAN is typically 20 to 30% too narrow, by our tests."], "caution": "Some of these results are doubtful; see the notes after them.", "values": {"formation_energy_eV_per_atom": -0.642, "energy_above_hull_meV_per_atom": 0, "cohesive_energy_eV_per_atom": 4.63, "band_gap_eV": 4.44, "gap_is_direct": false, "least_direct_gap_eV": 4.48, "density_g_per_cm3": 3.56, "volume_Å3_per_atom": 11.96, "magnetic_order": "none", "dimensions_of_bonding": 3, "is_polar": false, "nearest_neighbours_Å": {"P–N": 1.57, "Rb–N": 2.95}, "neighbours": {"Rb": "13 N at 2.95 to 3.53 Å and 2 P at 3.46 Å [2 more P at 3.65 Å]", "P1": "4 N (1 at 1.58, 2 at 1.60 and 1 at 1.74 Å) and 1 Rb at 3.46 Å", "P2": "4 N at 1.57 to 1.72 Å", "N1": "2 P at 1.58 Å (139° apart) and 3 Rb (1 at 3.00, 1 at 3.47 and 1 at 3.53 Å)", "N2 and N3": "2 P at 1.57 to 1.60 Å (132 to 135° apart) and 2 Rb at 2.95 to 3.28 Å", "N4": "3 P (1 at 1.70, 1 at 1.72 and 1 at 1.74 Å) and 1 Rb at 3.36 Å"}, "lowest_mixture_of_other_formulas": [{"formula": "Rb3P6N11", "space_group": "P4_132", "share_of_atoms": 0.556, "formation_energy_eV_per_atom": -0.764, "structure_is_from": "the Materials Project"}, {"formula": "P3N5", "space_group": "C2/c", "share_of_atoms": 0.444, "formation_energy_eV_per_atom": -0.421, "structure_is_from": "the Materials Project"}], "energy_above_that_mixture_meV_per_atom": -31}, "structure": {"cell": {"a": 9.913, "b": 12.34, "c": 4.695}, "sites": [["Rb", "4c", 0.1476, 0.25, 0.2273], ["P", "8d", 0.0885, 0.6301, 0.2143], ["P", "8d", 0.1567, 0.4999, 0.7217], ["N", "4c", 0.3714, 0.25, 0.7967], ["N", "8d", 0.0601, 0.1005, 0.6802], ["N", "8d", 0.1137, 0.6059, 0.8842], ["N", "8d", 0.2004, 0.5439, 0.3863]], "relaxed_in": "r²SCAN", "before_relaxation": {"source": "a calculated one from the Materials Project", "space_group": "Pnma", "cell": {"a": 9.897, "b": 12.327, "c": 4.685}, "sites": [["Rb", "4c", 0.1467, 0.25, 0.2283], ["P", "8d", 0.0886, 0.6301, 0.2138], ["P", "8d", 0.1569, 0.5001, 0.7215], ["N", "4c", 0.3723, 0.25, 0.7965], ["N", "8d", 0.0599, 0.0999, 0.6816], ["N", "8d", 0.1146, 0.606, 0.8842], ["N", "8d", 0.2004, 0.5439, 0.3859]]}}, "notes_on_the_results": {"notes": ["Through its 4 N, P1 shares corners with 5 P (P–N–P 117 to 139°). Through its 4 N, P2 shares corners with 6 P (P–N–P 117 to 135°). That count leaves out Rb.", "Learned potentials relaxed some other structures of this formula and put them higher, and DFT didn't calculate them, so one may still be lower. The nearest is in space group C2/c, and is estimated to lie about 35 meV per atom higher.", "The relaxed crystal is itself among the listed phases, one from the Materials Project, and the Materials Project or the COD lists a sample in its space group.", "No moments survive from a start with parallel spins.", "The band gap is indirect, from the zone-boundary point k = (0.5, 0, 0.5) to a point near k = (0, 0, 0.33). The least direct gap lies at a point near k = (0, 0, 0.35). Here k is in the reciprocal axes of the conventional cell."]}, "run_times": {"relaxation_and_ground_state": ["The learned potential PET-MAD, first guess at the structure, which DFT may not use (48 atoms): 15 s on 4 vCPUs (AMD EPYC).", "r²SCAN single point, 2 runs (48 atoms): 14 s (16 k-points, spin-polarised) and 17 s (72 k-points) on 16 vCPUs (AMD EPYC).", "r²SCAN relaxation (48 atoms, 16 k-points, 7 steps): 21 s on 16 vCPUs (AMD EPYC).", "r²SCAN single point with band energies, 2 runs (48 atoms, 16 k-points): 13 s (bands at 19 k-points) and 29 s (bands at 60 k-points) on 16 vCPUs (AMD EPYC).", "Together these used 26 vCPU-minutes."]}}